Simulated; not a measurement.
{"formula": "SrCa2InN", "space_group": "P4/mmm", "property": "relaxed structure and formation energy", "method": {"name": "r²SCAN+rVV10", "program": "dft"}, "notes": ["A learned potential took the relaxation's first steps, and DFT finished it. No distortion of lower symmetry was looked for, except any that an order of spins or orbitals brings, so the crystal may be unstable against one.", "The hull is built from a list of measured and predicted phases of these elements, in the same method. Most of those were relaxed by a learned potential and then loosely by DFT, which in a few left the potential's cell as it was.", "The states at the Fermi level are averaged over about 0.1 eV.", "Our list of phases has no other structure of this formula, so none was compared."], "caution": "Some of these results are doubtful; see the notes after them.", "values": {"formation_energy_eV_per_atom": -0.735, "energy_above_hull_meV_per_atom": 64, "cohesive_energy_eV_per_atom": 3.5, "band_gap_eV": 0.0, "states_at_fermi_level_per_eV_per_atom": 0.44, "unenhanced_sommerfeld_coefficient_mJ_per_K2_per_mol_of_atoms": 1.04, "density_g_per_cm3": 3.87, "volume_Å3_per_atom": 25.47, "magnetic_order": "antiferromagnetic", "kind_of_order_is_decided_in_this_method": true, "net_moment_μB_per_formula_unit": 0.0, "dimensions_of_bonding": 3, "is_polar": false, "nearest_neighbours_Å": {"Ca–N": 2.45, "Sr–N": 2.66, "Sr–In": 3.46}, "neighbours": {"Sr": "2 N at 2.66 Å (180° apart) and 4 In at 3.46 Å", "Ca": "2 N at 2.45 Å (180° apart), 4 Ca at 3.46 Å, 4 Sr at 3.61 Å and 4 In at 3.61 Å", "In": "4 Sr at 3.46 Å and 8 Ca at 3.61 Å [cuboctahedron]", "N": "4 Ca at 2.45 Å and 2 Sr at 2.66 Å [NCa₄Sr₂ octahedron]"}, "lowest_mixture_of_other_formulas": [{"formula": "Ca4In2N", "space_group": "I4_1/amd", "share_of_atoms": 0.35, "formation_energy_eV_per_atom": -0.817, "structure_is_from": "the Materials Project"}, {"formula": "Sr4In2N", "space_group": "I4_1/amd", "share_of_atoms": 0.35, "formation_energy_eV_per_atom": -0.67, "structure_is_from": "the Materials Project"}, {"formula": "Ca2N", "space_group": "R-3m", "share_of_atoms": 0.3, "formation_energy_eV_per_atom": -0.931, "structure_is_from": "the Materials Project"}], "energy_above_that_mixture_meV_per_atom": 64}, "structure": {"cell": {"a": 4.891, "c": 5.323}, "sites": [["Sr", "1a", 0, 0, 0], ["Ca", "2e", 0, 0.5, 0.5], ["In", "1c", 0.5, 0.5, 0], ["N", "1b", 0, 0, 0.5]], "relaxed_in": "r²SCAN+rVV10", "before_relaxation": {"source": "a calculated one from the Alexandria database", "space_group": "P4/mmm", "cell": {"a": 4.938, "c": 5.386}, "sites": [["Sr", "1a", 0, 0, 0], ["Ca", "2e", 0, 0.5, 0.5], ["In", "1c", 0.5, 0.5, 0], ["N", "1b", 0, 0, 0.5]]}}, "notes_on_the_results": {"notes": ["The formation energy is relative to fcc Sr (ferromagnetic in r²SCAN+rVV10, unlike the real metal; the moments lower that metal by about 8 meV per Sr atom), fcc Ca, fcc In and N₂ molecules.", "Only some starts reach its moments, and DFT often gives such a metal moments that the real one lacks, so this one's may not be real."], "on_the_method": {"known_error": "On compounds with a large volume per atom in our tests, it missed measured formation enthalpies by 0.06 eV per atom and volumes by 1.7% on average. Its competing phases and elements may have used any of our builds. Put on one zero, their energies agreed within 0.13 meV per atom in nine of ten, but about one magnetic run in fifty ended in another state."}}, "run_times": {"relaxation_and_ground_state": ["The learned potential PET-MAD, first guess at the structure, which DFT may not use (5 atoms): 13 s on 4 vCPUs (AMD EPYC).", "r²SCAN+rVV10 single point, 10 runs: from 6 s (5 atoms, 250 k-points, light settings) to 21 s (5 atoms, 686 k-points, spin-polarised) on 4 vCPUs (AMD EPYC), summing to 99 s.", "r²SCAN+rVV10 single point, 3 runs (10 atoms, spin-polarised): from 8 s (128 k-points, light settings) to 17 s (392 k-points) on 16 vCPUs (AMD EPYC), summing to 33 s.", "r²SCAN+rVV10 relaxation, 5 runs (4 steps): from 6 s (5 atoms, 686 k-points) to 25 s (10 atoms, 392 k-points, spin-polarised) on 16 vCPUs (AMD EPYC), summing to 62 s.", "r²SCAN+rVV10 relaxation (5 atoms, 288 k-points, 4 steps): 11 s on 4 vCPUs (AMD EPYC).", "r²SCAN+rVV10 single point with band energies (10 atoms, 392 k-points, bands at 170 k-points, spin-polarised): 22 s on 16 vCPUs (AMD EPYC).", "Together these used 39 vCPU-minutes."]}}